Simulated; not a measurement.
{"formula": "Zr3Ni2PdAl3", "space_group": "P-62m", "property": "surface energy and work function", "of": {"face": "(1 0 -1 0)", "terminations": ["half a plane of ZrPdAl, with Al at 1.57 Å beneath it as cut", "half a plane of ZrPdAl, with Al at 1.57 Å beneath it as cut"]}, "method": {"name": "r²SCAN on a slab", "program": "dft", "known_error": "In our r²SCAN tests, work functions were 0.2 eV too low on average and up to 0.7 (37 faces of 16 crystals), and five elements' mean surface energies within 21% of measurement; compounds' are untested."}, "notes": ["The slab has no spin, so any moment that Ni would take up at the face is left out.", "The surface stress is rough: in our test on one face of a metal, it went from 0.8 to 1.9 N/m with the mesh and the thickness.", "The cut leaves half of one plane on each side, and a face that ends in a whole plane can have very different values.", "The cut breaks 16.2 Zr–Al (3.08 Å), 8.1 Pd–Al (2.53 Å), 8.1 Zr–Ni (2.74 Å), 8.1 Zr–Pd (2.88 Å), 8.1 Zr–Zr (3.64 Å) and 4.1 Ni–Al (2.61 Å) bonds per nm², for the two new faces together.", "The slab's two sides end in the same planes, but their atoms may lie differently, so its energy and stress are their means, and any pair of numbers has one for each.", "The slab is bare and stoichiometric. A learned potential (PET-OMat) chose its cut and starting positions, from which r²SCAN relaxed it, with its middle held. A reconstruction may have been missed, and no other thickness was tried."], "values": {"mean_surface_energy_J_per_m2": 2.13, "work_function_eV": [4.19, 4.19], "mean_tensile_surface_stress_averaged_over_directions_N_per_m": 1.8, "outer_atoms_move_out_from_slab_middle_A": [{"Pd": -0.09, "Zr": -0.33, "Al": 0.08}, {"Zr": -0.33, "Al": 0.08, "Pd": -0.09}]}, "structure": {"cell": {"a": 6.969, "c": 3.534}, "sites": [["Zr", "3f", 0.4134, 0, 0], ["Ni", "2d", "1/3", "2/3", 0.5], ["Pd", "1a", 0, 0, 0], ["Al", "3g", 0.7393, 0, 0.5]], "relaxed_in": "r²SCAN", "starting_structure": "a calculated one from the Open Quantum Materials Database", "slab": {"atoms": 54, "thickness_A": 18.1, "surface_cell": {"a": 3.53, "b": 13.94, "gamma": 90.0}}}, "ground_state": {"method": "r²SCAN", "program": "dft", "energy_above_hull_meV_per_atom": 15, "magnetic_order": "none"}, "notes_on_the_results": {"notes": ["Another cut of this face gives 2.04 J/m², as the mean of its two sides."]}, "run_times": {"this_property": ["The learned potential PET-OMat, first guess at the structure, which DFT may not use (9 atoms): 10 s on 4 vCPUs (AMD EPYC).", "The learned potential PET-OMat, screening and relaxations of candidate slabs, 3 runs (at most 112 atoms): from 19 s (1 face) to 2.1 min (10 faces) on 16 vCPUs, summing to 3.5 min.", "r²SCAN relaxation in a fixed cell, 4 runs (cell with vacuum): from 18 s (27 atoms, 36 k-points, 5 steps) to 1.7 min (45 atoms, 25 k-points, 7 steps) on 16 vCPUs, summing to 4.8 min.", "r²SCAN single point, 5 runs: from 26 s (27 atoms, 64 k-points, cell with vacuum) to 2.9 min (54 atoms, 64 k-points, cell with vacuum) on 16 vCPUs, summing to 6.0 min.", "r²SCAN single point, 3 runs (9 atoms): from 27 s (1,216 k-points) to 1.7 min (1,408 k-points) on 4 vCPUs (Intel Xeon), summing to 3.8 min.", "Together these used 4.1 vCPU-hours.", "These runs were for 4 cuts of its faces together."]}}